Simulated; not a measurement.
{"formula": "PtAu2F8", "space_group": "P2_1/c", "property": "refractive index and optical absorption", "method": {"name": "r²SCAN by independent particles, moved to HSE06's gap, without excitons, local fields, phonons or spin–orbit coupling", "program": "dft", "known_error": "We have no test on magnets, and in our tests on 54 other crystals with direct gaps over 1.2 eV, it missed the refractive index measured below the gap by 3% on average."}, "notes": ["Spin–orbit coupling, which is left out, narrows the band gap by an estimated 0.13 eV, and may move the onsets by as much.", "The onsets share the error of HSE06's gap. We have no test on such magnets, and in our tests on 44 magnetic insulators of 3d metals HSE06 missed the measured gap by 0.7 eV on average.", "Coordinates of k are in the reciprocal axes of the conventional cell.", "The remaining notes are on the crystal's structure and ground state.", "With spin–orbit coupling a gap in r²SCAN is usually too narrow, so it needn't be nearer the real one than the gap without.", "r²SCAN can choose the wrong magnetic order, or give one to a crystal that really has none."], "caution": "Some of these results are doubtful; see the notes after them.", "structure": {"cell": {"a": 4.736, "b": 11.649, "c": 7.131, "beta": 130.16}, "sites": [["Pt", "2a", 0, 0, 0], ["Au", "4e", 0.2643, 0.187, 0.5204], ["F", "4e", 0.0868, 0.5992, 0.3199], ["F", "4e", 0.0838, 0.1292, 0.8664], ["F", "4e", 0.4235, 0.7271, 0.1622], ["F", "4e", 0.5168, 0.5165, 0.794]], "relaxed_in": "r²SCAN", "starting_structure": "a guess, made by putting other elements into another crystal's structure, and relaxing or resizing it with learned potentials"}, "values": {"refractive_index_at_long_wavelengths": 2.0, "electronic_permittivity": 4.0, "refractive_index_at_589_nm": 2.14, "refractive_index_at_589_nm_by_polarisation": {"at 6° from a": 1.99, "nearly perpendicular to the ab plane": 2.2, "along b": 2.22}, "birefringence_at_long_wavelengths": 0.201, "birefringence_at_589_nm": 0.226, "abbe_number": null, "onset_of_direct_absorption_at_1_per_μm_eV": 2.63, "onset_above_band_gap_eV": 0.49, "onset_of_direct_absorption_at_10_per_μm_eV": 3.37, "direct_absorption_at_589_nm_per_μm": 0, "efficiency_of_an_ideal_solar_cell_0.5_μm_thick_by_direct_absorption_percent": 7.9}, "ground_state": {"method": "r²SCAN", "program": "dft", "energy_above_hull_meV_per_atom": 56, "magnetic_order": "ferromagnetic"}, "notes_on_the_results": {"notes": ["Every transition is moved up by 1.50 eV, which makes the least direct gap 2.60 eV, as in HSE06. The band gap in HSE06 is 2.15 eV, and without a phonon or the flip of a spin nothing is absorbed between the two.", "The transition across r²SCAN's least direct gap, at a point near k = (0.48, 0, −0.94), is weak: its Kane energy 2|p|²/m is 0.02 eV, as a mean over polarisations. No transition at that point up to 3.0 eV higher has a mean Kane energy of 1 eV.", "Some polarisation reaches 1 per μm at 2.60 eV, and at 2.69 eV all of them do, a spread of 0.09 eV. The first polarisation lies at 5° from a and the last along b, 90° apart.", "Up to 10 eV, the mean ε₂, smoothed by 0.1 eV, has peaks of 4.2 at 3.6 eV and 3.5 at 7.9 eV.", "The mean index rises by 0.1901 from 656 to 486 nm, for an Abbe number of 6.0, which doesn't count, since the crystal absorbs at or near those wavelengths.", "Sunlight (AM1.5G) offers 11.6 mA/cm² above the band gap of 2.15 eV, of which a film 500 nm thick on a mirror, with no reflection at its front, absorbs 4.7 by direct transitions. With only the radiative loss of a perfect absorber with that gap, a film's efficiency would be 7.9%. That is as uncertain as the absorption near the edge.", "The shift exceeds the gap that it corrects, so the strength of the absorption near the edge is uncertain. Where that absorption is strong, the index is uncertain too, even at long wavelengths. In a magnet one shift for all transitions is crude, and those within an ion's own shell, which colour many such crystals, are missing. If p, d or f levels of Pt and Au form a band edge, spin–orbit coupling mixes them, which can brighten a weak or forbidden transition, though not one that parity forbids, and can shrink the spread between polarisations.", "The remaining notes are on the crystal's structure and ground state.", "Without a U, the gap in r²SCAN of a compound with moments on an open d shell can be several times too narrow."]}, "run_times": {"this_property": ["HSE06 single point with band energies (22 atoms, 24 k-points, bands at 7 k-points, spin-polarised): 2.7 min on 16 vCPUs (Intel Xeon).", "r²SCAN single point with independent-particle optics (22 atoms, 120 k-points, 189 bands, k·p interpolation between the k-points, spin-polarised): 3.9 min on 16 vCPUs (Intel Xeon).", "r²SCAN single point with independent-particle optics (22 atoms, 120 k-points, 1 k-point for the optics, 39 empty bands, spin-polarised): 87 s on 16 vCPUs (Intel Xeon).", "Together these used 2.1 vCPU-hours."]}}